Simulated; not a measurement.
{"material": "amorphous Be₀.₇In₀.₃O₁.₁₅ on Si", "family": "amorphous insulators on silicon, germanium and other cubic channels", "design": {"channel": "Si", "host": "Be", "guest": "In", "share": 0.3, "nitrogen": 0}, "what": "one periodic stack of amorphous Be₀.₇In₀.₃O₁.₁₅ and Si(001), with two interfaces", "formula": "Be51In22O100Si88", "method": "A stack is periodic, with two abrupt interfaces on Si(001), and has no native oxide, interlayer, hydrogen or fixed charge. The insulator has just enough extra anions to take the electrons of the faces' cut bonds. The insulator was melted and quenched between the faces by the learned potential PET-MAD, with every mass set to 25 u, under restraints that keep the channel whole, its back bonds free of anions, the anions apart and the film unpolarised. Then r²SCAN relaxed it for up to about eight steps at one k-point, with the channel's inner planes held, and lined up the two sides by the potentials at their atoms. The insulator's edges are medians over 6 cells of the glass alone, which PET-MAD quenched and r²SCAN relaxed. They are from PBE0 with 1/ε∞ of exact exchange, in one snapshot of PET-MAD's zero-point and 300 K vibrations. The channel's edges are HSE06's at r²SCAN's lattice, with the valence edge raised as spin–orbit coupling raises r²SCAN's. The code is our DFT code, but for the channel's lattice and spin–orbit shift and the glass's ε∞, which are VASP's.", "check_against_measurements": {"summary": "This method failed its check, against internal photoemission from one group on 12 channels and photoemission from seven groups on silicon. Between channels, a change in the insulator's conduction edge over the channel's valence edge was 0.68 eV off (root mean square), where 0.5 was allowed and predicting no change gives 0.70. A change of insulator was 0.69 eV off for electrons, against 0.64, and 0.87 for holes, against 0.92. Without silica, both were about twice as far off as predicting no change. Against internal photoemission, the conduction edges of insulators other than silica lay 0.5 eV too low on silicon, on average, and 0.5 eV too high on germanium. Barriers for holes were 0.7 eV too high on average, and Al₂O₃'s and HfO₂'s on silicon 0.9 to 2.3 eV too high. Nine of the alloy channels weren't compared, SiGe among them. The channel's gap, which the barrier for electrons subtracts, is unchecked, as are the density, the permittivity and the bonds.", "properties": {}}, "caveats": ["The potential feels no long-range field, and it sets where the ions near the interface end up, and so the interface's dipole. Melting eight pairs again in r²SCAN moved their mean barriers by up to 0.7 eV, and the standard errors leave that out.", "A stack has a gap if r²SCAN gives it over 0.3 eV at its one k-point. The others are averaged in, and the mean is unsound if they are the majority.", "By our own rule, a cell is partly crystallised if its cations' strongest Bragg peak is over half a perfect crystal's. Glassy ones have 0.15 to 0.4 of it, and some lie between.", "The hybrid's gaps of these glasses can miss those of real films by about 2 eV either way. Silica's is 9.9 eV against a measured 8.9 (Afanas'ev and Stesmans, 2000)."], "this_stack": {"electron_barrier_ev": null, "hole_barrier_ev": null, "r2scan_gap_at_one_k_point_ev": 0.115}, "mean_of_all_stacks": {"electron_barrier_ev": null, "hole_barrier_ev": null, "percent_with_a_gap": 0.0}, "partly_crystallised": false, "strongest_bragg_peak_of_the_cations": 0.121, "mean_atom_of_the_channel_faces": {"bonds_to_insulator_anions": 2.0, "bonds_to_insulator_cations": 0.0, "bonds_along_the_face": 0.0, "share_with_under_four_bonds": 0.0}, "largest_force_left_ev_angstrom": 0.039, "quench_ps": 15.3, "structure_from_learned_potential": {"lattice_angstrom": [[10.88, 0.0, 0.0], [0.0, 10.88, 0.0], [0.0, 0.0, 32.206]], "sites_fractional": [["Si", 0.9842, 0.9876, 0.4215], ["Si", 0.2874, 0.2633, 0.4277], ["Si", 0.9821, 0.473, 0.4285], ["Si", 0.2727, 0.7775, 0.4236], ["Si", 0.486, 0.984, 0.4243], ["Si", 0.7844, 0.2568, 0.4206], ["Si", 0.4832, 0.4853, 0.4271], ["Si", 0.7818, 0.7732, 0.4233], ["Si", 0.1302, 0.3686, 0.3856], ["Si", 0.3831, 0.1265, 0.3802], ["Si", 0.1283, 0.8778, 0.3804], ["Si", 0.3786, 0.6276, 0.3828], ["Si", 0.6305, 0.3757, 0.384], ["Si", 0.8863, 0.1259, 0.3756], ["Si", 0.6318, 0.8768, 0.3823], ["Si", 0.8825, 0.6208, 0.3825], ["Si", 0.0101, 0.2551, 0.3373], ["Si", 0.2523, 0.004, 0.3384], ["Si", 0.0035, 0.7485, 0.3389], ["Si", 0.2494, 0.5005, 0.3409], ["Si", 0.5063, 0.2537, 0.3388], ["Si", 0.75, 0.0023, 0.3378], ["Si", 0.5038, 0.7516, 0.3395], ["Si", 0.7508, 0.5023, 0.3397], ["Si", 0.125, 0.125, 0.2956], ["Si", 0.375, 0.375, 0.2956], ["Si", 0.125, 0.625, 0.2956], ["Si", 0.375, 0.875, 0.2956], ["Si", 0.625, 0.125, 0.2956], ["Si", 0.875, 0.375, 0.2956], ["Si", 0.625, 0.625, 0.2956], ["Si", 0.875, 0.875, 0.2956], ["Si", 0.0, 0.0, 0.2534], ["Si", 0.25, 0.25, 0.2534], ["Si", 0.0, 0.5, 0.2534], ["Si", 0.25, 0.75, 0.2534], ["Si", 0.5, 0.0, 0.2534], ["Si", 0.75, 0.25, 0.2534], ["Si", 0.5, 0.5, 0.2534], ["Si", 0.75, 0.75, 0.2534], ["Si", 0.125, 0.375, 0.2111], ["Si", 0.375, 0.125, 0.2111], ["Si", 0.125, 0.875, 0.2111], ["Si", 0.375, 0.625, 0.2111], ["Si", 0.625, 0.375, 0.2111], ["Si", 0.875, 0.125, 0.2111], ["Si", 0.625, 0.875, 0.2111], ["Si", 0.875, 0.625, 0.2111], ["Si", 0.0, 0.25, 0.1689], ["Si", 0.25, 0.0, 0.1689], ["Si", 0.0, 0.75, 0.1689], ["Si", 0.25, 0.5, 0.1689], ["Si", 0.5, 0.25, 0.1689], ["Si", 0.75, 0.0, 0.1689], ["Si", 0.5, 0.75, 0.1689], ["Si", 0.75, 0.5, 0.1689], ["Si", 0.125, 0.125, 0.1267], ["Si", 0.375, 0.375, 0.1267], ["Si", 0.125, 0.625, 0.1267], ["Si", 0.375, 0.875, 0.1267], ["Si", 0.625, 0.125, 0.1267], ["Si", 0.875, 0.375, 0.1267], ["Si", 0.625, 0.625, 0.1267], ["Si", 0.875, 0.875, 0.1267], ["Si", 0.004, 0.0005, 0.0819], ["Si", 0.2503, 0.2455, 0.0823], ["Si", 0.0003, 0.4991, 0.0828], ["Si", 0.2451, 0.7517, 0.0834], ["Si", 0.5013, 0.0028, 0.0856], ["Si", 0.7533, 0.2487, 0.0818], ["Si", 0.4982, 0.5005, 0.0864], ["Si", 0.7507, 0.7511, 0.087], ["Si", 0.1221, 0.3692, 0.0398], ["Si", 0.3831, 0.1199, 0.0401], ["Si", 0.14, 0.8851, 0.0374], ["Si", 0.366, 0.6158, 0.0443], ["Si", 0.6294, 0.389, 0.0437], ["Si", 0.8738, 0.1169, 0.0374], ["Si", 0.6329, 0.8816, 0.0463], ["Si", 0.8713, 0.6319, 0.0437], ["Si", 0.9877, 0.2537, 0.9948], ["Si", 0.3132, 0.9661, 0.9897], ["Si", 0.9865, 0.7718, 0.0034], ["Si", 0.2736, 0.4679, 0.9975], ["Si", 0.5001, 0.2679, 0.0036], ["Si", 0.7651, 0.9661, 0.9928], ["Si", 0.5001, 0.7508, 0.0125], ["Si", 0.709, 0.5519, 0.0008], ["Be", 0.0262, 0.6408, 0.7905], ["Be", 0.0018, 0.225, 0.8317], ["O", 0.5633, 0.7489, 0.727], ["Be", 0.7531, 0.2319, 0.6044], ["Be", 0.8961, 0.5901, 0.7279], ["Be", 0.3152, 0.7632, 0.5072], ["In", 0.4295, 0.9028, 0.8389], ["Be", 0.9746, 0.6228, 0.9341], ["O", 0.7678, 0.3315, 0.648], ["Be", 0.4155, 0.3677, 0.6565], ["In", 0.4568, 0.2075, 0.7287], ["Be", 0.5953, 0.2075, 0.5434], ["In", 0.5505, 0.5451, 0.8469], ["O", 0.3472, 0.6398, 0.5276], ["O", 0.3862, 0.3628, 0.9867], ["O", 0.2435, 0.5011, 0.9495], ["In", 0.2897, 0.6749, 0.7538], ["O", 0.2692, 0.2009, 0.5811], ["Be", 0.9883, 0.6099, 0.8658], ["O", 0.3914, 0.5147, 0.7526], ["O", 0.799, 0.8544, 0.7212], ["O", 0.989, 0.4798, 0.9318], ["Be", 0.1778, 0.9037, 0.5483], ["Be", 0.1254, 0.4825, 0.9152], ["Be", 0.8611, 0.4129, 0.9419], ["O", 0.7915, 0.5371, 0.5174], ["Be", 0.2843, 0.3968, 0.7294], ["O", 0.2031, 0.69, 0.6958], ["In", 0.1042, 0.6139, 0.5208], ["Be", 0.4944, 0.6014, 0.5187], ["O", 0.7536, 0.6072, 0.7055], ["O", 0.3155, 0.2997, 0.7688], ["Be", 0.3998, 0.1719, 0.6004], ["In", 0.6153, 0.2313, 0.9039], ["O", 0.6009, 0.6826, 0.5323], ["In", 0.8273, 0.0162, 0.8331], ["Be", 0.497, 0.8496, 0.7526], ["Be", 0.2021, 0.5737, 0.8388], ["Be", 0.3859, 0.055, 0.902], ["O", 0.9665, 0.705, 0.7514], ["O", 0.077, 0.2096, 0.9583], ["O", 0.6888, 0.0855, 0.534], ["In", 0.3889, 0.8784, 0.5999], ["O", 0.5671, 0.9017, 0.5815], ["O", 0.9193, 0.4674, 0.7524], ["O", 0.5094, 0.3896, 0.8133], ["Be", 0.8564, 0.5848, 0.5588], ["O", 0.5701, 0.9271, 0.7874], ["In", 0.7927, 0.9629, 0.6454], ["In", 0.6748, 0.7703, 0.8148], ["Be", 0.9379, 0.8393, 0.5401], ["Be", 0.0961, 0.4793, 0.5957], ["O", 0.7412, 0.1568, 0.8634], ["O", 0.4094, 0.8472, 0.9874], ["In", 0.1154, 0.9656, 0.8892], ["Be", 0.1265, 0.5481, 0.6826], ["O", 0.4804, 0.2706, 0.6278], ["O", 0.3794, 0.8808, 0.4344], ["O", 0.1757, 0.3451, 0.8956], ["Be", 0.9946, 0.2145, 0.5992], ["Be", 0.9024, 0.4484, 0.8012], ["Be", 0.6304, 0.0579, 0.7762], ["O", 0.2978, 0.0198, 0.9444], ["O", 0.9799, 0.5899, 0.6829], ["Be", 0.3232, 0.0275, 0.6746], ["Be", 0.1944, 0.3202, 0.5759], ["O", 0.3458, 0.3246, 0.6931], ["O", 0.2946, 0.0067, 0.8628], ["O", 0.1333, 0.2723, 0.8171], ["O", 0.1261, 0.5812, 0.8781], ["O", 0.8754, 0.3676, 0.4392], ["O", 0.7413, 0.5628, 0.5997], ["In", 0.6739, 0.7478, 0.5874], ["Be", 0.0261, 0.3953, 0.7319], ["Be", 0.7017, 0.7593, 0.7003], ["Be", 0.7322, 0.6745, 0.5096], ["O", 0.8792, 0.8685, 0.9886], ["In", 0.0355, 0.7947, 0.6955], ["O", 0.9182, 0.9802, 0.5338], ["Be", 0.8278, 0.0824, 0.5475], ["O", 0.5992, 0.6551, 0.9907], ["Be", 0.0325, 0.03, 0.5088], ["Be", 0.1758, 0.0869, 0.5836], ["O", 0.5687, 0.2569, 0.4988], ["Be", 0.5907, 0.3062, 0.7869], ["O", 0.3233, 0.8862, 0.5316], ["O", 0.7317, 0.7226, 0.4653], ["In", 0.3622, 0.368, 0.9148], ["O", 0.5172, 0.0416, 0.4698], ["O", 0.2012, 0.9368, 0.597], ["O", 0.552, 0.1702, 0.7842], ["O", 0.6991, 0.9794, 0.9493], ["O", 0.7414, 0.1615, 0.4549], ["Be", 0.7799, 0.7217, 0.8896], ["O", 0.9488, 0.5709, 0.8223], ["O", 0.9939, 0.5573, 0.5715], ["Be", 0.6883, 0.4905, 0.9113], ["O", 0.0371, 0.047, 0.4624], ["O", 0.8694, 0.1742, 0.5826], ["Be", 0.8431, 0.278, 0.8676], ["O", 0.9786, 0.2701, 0.7163], ["O", 0.4259, 0.1987, 0.8985], ["In", 0.592, 0.5507, 0.7407], ["O", 0.153, 0.4541, 0.7209], ["In", 0.5825, 0.4354, 0.604], ["O", 0.1508, 0.0487, 0.535], ["O", 0.1936, 0.0739, 0.7681], ["Be", 0.5536, 0.141, 0.6467], ["O", 0.045, 0.6943, 0.9671], ["O", 0.9749, 0.2196, 0.8815], ["O", 0.8851, 0.8792, 0.4321], ["O", 0.1822, 0.9841, 0.6766], ["In", 0.7666, 0.2431, 0.7108], ["Be", 0.103, 0.9641, 0.6319], ["O", 0.7714, 0.3652, 0.9017], ["O", 0.5394, 0.4359, 0.9036], ["O", 0.4593, 0.5036, 0.6483], ["O", 0.702, 0.7979, 0.65], ["O", 0.914, 0.6884, 0.897], ["O", 0.351, 0.8553, 0.7654], ["O", 0.6887, 0.6141, 0.8851], ["O", 0.6394, 0.3596, 0.7437], ["In", 0.0536, 0.1212, 0.6896], ["O", 0.7244, 0.8543, 0.8764], ["O", 0.6688, 0.0981, 0.6165], ["In", 0.6571, 0.4159, 0.5088], ["O", 0.0698, 0.1086, 0.6206], ["In", 0.3229, 0.6474, 0.6366], ["O", 0.7661, 0.0727, 0.7647], ["O", 0.0462, 0.5295, 0.4685], ["O", 0.3756, 0.3831, 0.435], ["Be", 0.6426, 0.9348, 0.9071], ["O", 0.8691, 0.3296, 0.9819], ["O", 0.4811, 0.1229, 0.5612], ["O", 0.9915, 0.949, 0.7447], ["O", 0.8348, 0.7406, 0.5485], ["O", 0.2299, 0.736, 0.4695], ["O", 0.6017, 0.1518, 0.6916], ["In", 0.3506, 0.0812, 0.5123], ["O", 0.8861, 0.3236, 0.822], ["In", 0.8342, 0.5114, 0.6524], ["Be", 0.1942, 0.3571, 0.8474], ["O", 0.7556, 0.5185, 0.9552], ["O", 0.4826, 0.7222, 0.8314], ["O", 0.2903, 0.4599, 0.8346], ["O", 0.9963, 0.0803, 0.8161], ["O", 0.86, 0.0786, 0.6899], ["Be", 0.3445, 0.5084, 0.5464], ["O", 0.1717, 0.5303, 0.6359], ["O", 0.5144, 0.9749, 0.8931], ["Be", 0.8921, 0.8288, 0.7602], ["O", 0.5839, 0.2164, 0.9677], ["Be", 0.2952, 0.9854, 0.7508], ["O", 0.6731, 0.3051, 0.5698], ["Be", 0.0601, 0.0288, 0.7785], ["Be", 0.3753, 0.4114, 0.7962], ["Be", 0.6036, 0.0358, 0.5725], ["O", 0.2206, 0.4544, 0.5577], ["Be", 0.6352, 0.13, 0.4848], ["O", 0.1656, 0.6545, 0.8007], ["Be", 0.8397, 0.9948, 0.7315], ["O", 0.38, 0.0354, 0.7177], ["O", 0.9803, 0.8883, 0.6434], ["Be", 0.2159, 0.2094, 0.7858], ["O", 0.4831, 0.4746, 0.5492], ["O", 0.8451, 0.8455, 0.8049], ["Be", 0.0695, 0.2536, 0.9128], ["O", 0.4083, 0.0543, 0.6364], ["O", 0.0778, 0.8002, 0.5363], ["O", 0.0669, 0.3342, 0.5968], ["O", 0.2665, 0.1973, 0.4713], ["O", 0.6749, 0.5898, 0.7967], ["O", 0.531, 0.5343, 0.4719]]}, "structure_after_r2scan": {"lattice_angstrom": [[10.88, 0.0, 0.0], [0.0, 10.88, 0.0], [0.0, 0.0, 32.206]], "sites_fractional": [["Si", 0.9768, 0.9868, 0.42], ["Si", 0.281, 0.2598, 0.4262], ["Si", 0.9756, 0.47, 0.4289], ["Si", 0.2655, 0.7765, 0.4215], ["Si", 0.479, 0.9823, 0.4233], ["Si", 0.7771, 0.2543, 0.4208], ["Si", 0.4748, 0.4837, 0.4255], ["Si", 0.7756, 0.7707, 0.4227], ["Si", 0.1254, 0.3682, 0.3846], ["Si", 0.3795, 0.1255, 0.3784], ["Si", 0.1229, 0.8784, 0.3789], ["Si", 0.373, 0.6264, 0.3812], ["Si", 0.626, 0.3756, 0.3837], ["Si", 0.8797, 0.126, 0.3748], ["Si", 0.6266, 0.8758, 0.3812], ["Si", 0.8786, 0.6182, 0.3819], ["Si", 0.0066, 0.2533, 0.3373], ["Si", 0.2499, 0.002, 0.3378], ["Si", 0.0001, 0.7465, 0.3388], ["Si", 0.2465, 0.4981, 0.3403], ["Si", 0.5048, 0.253, 0.3387], ["Si", 0.7474, 0.9998, 0.3376], ["Si", 0.5008, 0.7497, 0.339], ["Si", 0.7486, 0.4997, 0.3395], ["Si", 0.125, 0.125, 0.2956], ["Si", 0.375, 0.375, 0.2956], ["Si", 0.125, 0.625, 0.2956], ["Si", 0.375, 0.875, 0.2956], ["Si", 0.625, 0.125, 0.2956], ["Si", 0.875, 0.375, 0.2956], ["Si", 0.625, 0.625, 0.2956], ["Si", 0.875, 0.875, 0.2956], ["Si", 0.0, 0.0, 0.2534], ["Si", 0.25, 0.25, 0.2534], ["Si", 0.0, 0.5, 0.2534], ["Si", 0.25, 0.75, 0.2534], ["Si", 0.5, 0.0, 0.2534], ["Si", 0.75, 0.25, 0.2534], ["Si", 0.5, 0.5, 0.2534], ["Si", 0.75, 0.75, 0.2534], ["Si", 0.125, 0.375, 0.2111], ["Si", 0.375, 0.125, 0.2111], ["Si", 0.125, 0.875, 0.2111], ["Si", 0.375, 0.625, 0.2111], ["Si", 0.625, 0.375, 0.2111], ["Si", 0.875, 0.125, 0.2111], ["Si", 0.625, 0.875, 0.2111], ["Si", 0.875, 0.625, 0.2111], ["Si", 0.0, 0.25, 0.1689], ["Si", 0.25, 0.0, 0.1689], ["Si", 0.0, 0.75, 0.1689], ["Si", 0.25, 0.5, 0.1689], ["Si", 0.5, 0.25, 0.1689], ["Si", 0.75, 0.0, 0.1689], ["Si", 0.5, 0.75, 0.1689], ["Si", 0.75, 0.5, 0.1689], ["Si", 0.125, 0.125, 0.1267], ["Si", 0.375, 0.375, 0.1267], ["Si", 0.125, 0.625, 0.1267], ["Si", 0.375, 0.875, 0.1267], ["Si", 0.625, 0.125, 0.1267], ["Si", 0.875, 0.375, 0.1267], ["Si", 0.625, 0.625, 0.1267], ["Si", 0.875, 0.875, 0.1267], ["Si", 0.0026, 0.0012, 0.0815], ["Si", 0.2488, 0.2452, 0.0824], ["Si", 0.9979, 0.4999, 0.0829], ["Si", 0.2439, 0.7517, 0.0837], ["Si", 0.5, 0.0042, 0.0856], ["Si", 0.7517, 0.25, 0.0818], ["Si", 0.4964, 0.5015, 0.0864], ["Si", 0.7506, 0.7516, 0.0869], ["Si", 0.1191, 0.3689, 0.0405], ["Si", 0.3793, 0.1192, 0.0403], ["Si", 0.1366, 0.8828, 0.0377], ["Si", 0.3629, 0.6156, 0.0446], ["Si", 0.6268, 0.3896, 0.0439], ["Si", 0.8688, 0.1165, 0.0375], ["Si", 0.6306, 0.8818, 0.047], ["Si", 0.8683, 0.6303, 0.0434], ["Si", 0.9843, 0.2552, 0.9949], ["Si", 0.3068, 0.9632, 0.9913], ["Si", 0.9815, 0.7714, 0.0031], ["Si", 0.269, 0.4683, 0.998], ["Si", 0.4955, 0.2689, 0.0047], ["Si", 0.7592, 0.9642, 0.9929], ["Si", 0.4968, 0.7514, 0.0132], ["Si", 0.7035, 0.5527, 0.0008], ["Be", 0.0032, 0.6423, 0.7904], ["Be", 0.9888, 0.2233, 0.8323], ["O", 0.5402, 0.7461, 0.7263], ["Be", 0.7291, 0.2275, 0.6025], ["Be", 0.8712, 0.5872, 0.7283], ["Be", 0.2949, 0.7599, 0.506], ["In", 0.411, 0.8979, 0.8403], ["Be", 0.9648, 0.6206, 0.9346], ["O", 0.7403, 0.3306, 0.6459], ["Be", 0.3853, 0.363, 0.6537], ["In", 0.4311, 0.2046, 0.7265], ["Be", 0.5734, 0.2038, 0.5415], ["In", 0.5311, 0.5396, 0.8472], ["O", 0.3309, 0.6363, 0.5252], ["O", 0.3809, 0.3628, 0.9875], ["O", 0.2358, 0.4997, 0.9499], ["In", 0.2644, 0.6737, 0.7523], ["O", 0.2458, 0.1984, 0.5789], ["Be", 0.972, 0.6076, 0.8662], ["O", 0.3666, 0.5139, 0.7498], ["O", 0.7765, 0.8526, 0.7196], ["O", 0.9808, 0.4776, 0.932], ["Be", 0.1565, 0.8986, 0.5474], ["Be", 0.1164, 0.4834, 0.9146], ["Be", 0.8518, 0.4114, 0.9422], ["O", 0.7749, 0.5337, 0.5169], ["Be", 0.2585, 0.3928, 0.7273], ["O", 0.1754, 0.6867, 0.6944], ["In", 0.0864, 0.6016, 0.5243], ["Be", 0.4783, 0.6011, 0.517], ["O", 0.7293, 0.6051, 0.706], ["O", 0.2935, 0.2989, 0.7667], ["Be", 0.3755, 0.1677, 0.5987], ["In", 0.6033, 0.2252, 0.9053], ["O", 0.5841, 0.683, 0.5299], ["In", 0.8048, 0.0235, 0.8284], ["Be", 0.4759, 0.8434, 0.7536], ["Be", 0.1838, 0.5769, 0.8373], ["Be", 0.373, 0.051, 0.9038], ["O", 0.9414, 0.7036, 0.7511], ["O", 0.0733, 0.2132, 0.9581], ["O", 0.6681, 0.0809, 0.5328], ["In", 0.365, 0.8719, 0.6001], ["O", 0.5426, 0.8981, 0.58], ["O", 0.8968, 0.4653, 0.753], ["O", 0.4875, 0.3918, 0.8099], ["Be", 0.8329, 0.582, 0.5594], ["O", 0.5483, 0.9227, 0.788], ["In", 0.7639, 0.9574, 0.6459], ["In", 0.6558, 0.767, 0.8182], ["Be", 0.919, 0.8332, 0.5397], ["Be", 0.0597, 0.4731, 0.5995], ["O", 0.7273, 0.1564, 0.8636], ["O", 0.4059, 0.8471, 0.988], ["In", 0.1021, 0.9738, 0.892], ["Be", 0.0996, 0.5456, 0.6823], ["O", 0.4552, 0.2663, 0.6259], ["O", 0.3726, 0.8794, 0.4305], ["O", 0.1662, 0.3475, 0.8947], ["Be", 0.9713, 0.2108, 0.5973], ["Be", 0.8843, 0.4469, 0.8021], ["Be", 0.6037, 0.0538, 0.7751], ["O", 0.2858, 0.0158, 0.946], ["O", 0.9534, 0.5862, 0.6827], ["Be", 0.297, 0.0251, 0.6729], ["Be", 0.1724, 0.32, 0.573], ["O", 0.3173, 0.3196, 0.6906], ["O", 0.2804, 0.007, 0.8643], ["O", 0.1202, 0.2691, 0.8179], ["O", 0.1114, 0.5818, 0.8775], ["O", 0.8706, 0.3636, 0.4381], ["O", 0.7158, 0.5595, 0.5989], ["In", 0.6493, 0.7446, 0.5864], ["Be", 0.0002, 0.3935, 0.7308], ["Be", 0.6757, 0.7555, 0.7005], ["Be", 0.7173, 0.672, 0.5091], ["O", 0.8748, 0.869, 0.9884], ["In", 0.0074, 0.7925, 0.6943], ["O", 0.8981, 0.9746, 0.532], ["Be", 0.8068, 0.0765, 0.5463], ["O", 0.596, 0.6575, 0.9907], ["Be", 0.0125, 0.0265, 0.5077], ["Be", 0.1531, 0.0833, 0.5821], ["O", 0.5535, 0.2535, 0.4963], ["Be", 0.5652, 0.303, 0.7845], ["O", 0.3021, 0.8823, 0.5308], ["O", 0.7268, 0.7219, 0.4649], ["In", 0.3505, 0.3621, 0.9169], ["O", 0.5068, 0.0373, 0.4688], ["O", 0.1768, 0.9333, 0.5958], ["O", 0.526, 0.167, 0.7824], ["O", 0.6883, 0.9772, 0.9501], ["O", 0.7316, 0.1583, 0.4544], ["Be", 0.7629, 0.7138, 0.8914], ["O", 0.9296, 0.5704, 0.8228], ["O", 0.9678, 0.5534, 0.5739], ["Be", 0.6775, 0.4837, 0.9109], ["O", 0.0223, 0.0481, 0.4615], ["O", 0.8464, 0.1713, 0.5806], ["Be", 0.8313, 0.2757, 0.8687], ["O", 0.9509, 0.2721, 0.7123], ["O", 0.4135, 0.1934, 0.9014], ["In", 0.5682, 0.5485, 0.7419], ["O", 0.1277, 0.4515, 0.7202], ["In", 0.5592, 0.43, 0.6034], ["O", 0.1303, 0.044, 0.5334], ["O", 0.1743, 0.0708, 0.7679], ["Be", 0.5296, 0.1375, 0.6449], ["O", 0.038, 0.6938, 0.9664], ["O", 0.9649, 0.2165, 0.8823], ["O", 0.8789, 0.8769, 0.4285], ["O", 0.1554, 0.984, 0.6748], ["In", 0.7404, 0.2414, 0.7084], ["Be", 0.0771, 0.9615, 0.6304], ["O", 0.7622, 0.3602, 0.9031], ["O", 0.5271, 0.4279, 0.903], ["O", 0.4273, 0.4986, 0.6446], ["O", 0.6758, 0.7919, 0.6494], ["O", 0.8981, 0.6832, 0.8982], ["O", 0.3302, 0.8518, 0.7646], ["O", 0.6749, 0.6047, 0.8841], ["O", 0.6146, 0.3562, 0.7415], ["In", 0.0266, 0.1198, 0.6877], ["O", 0.7051, 0.8435, 0.8788], ["O", 0.645, 0.0944, 0.615], ["In", 0.6388, 0.4134, 0.5088], ["O", 0.046, 0.106, 0.6184], ["In", 0.2945, 0.6436, 0.6366], ["O", 0.7403, 0.0711, 0.7633], ["O", 0.0377, 0.5264, 0.4689], ["O", 0.3697, 0.3791, 0.4323], ["Be", 0.6282, 0.9288, 0.9084], ["O", 0.8651, 0.3312, 0.9829], ["O", 0.4592, 0.1207, 0.5593], ["O", 0.9671, 0.9497, 0.7439], ["O", 0.8144, 0.7371, 0.5487], ["O", 0.2174, 0.7386, 0.4664], ["O", 0.5767, 0.1474, 0.6898], ["In", 0.3302, 0.0749, 0.5116], ["O", 0.8732, 0.3218, 0.8231], ["In", 0.8041, 0.5117, 0.6528], ["Be", 0.1814, 0.3592, 0.8464], ["O", 0.7464, 0.5167, 0.9549], ["O", 0.4622, 0.7179, 0.8332], ["O", 0.2699, 0.4636, 0.8311], ["O", 0.9774, 0.0815, 0.8149], ["O", 0.8344, 0.076, 0.6886], ["Be", 0.329, 0.5035, 0.5429], ["O", 0.1447, 0.5239, 0.6356], ["O", 0.5003, 0.971, 0.8941], ["Be", 0.8672, 0.8275, 0.7596], ["O", 0.5812, 0.2187, 0.969], ["Be", 0.2749, 0.9816, 0.7502], ["O", 0.6493, 0.3009, 0.5683], ["Be", 0.0402, 0.0269, 0.7776], ["Be", 0.3532, 0.4142, 0.793], ["Be", 0.5805, 0.0318, 0.5713], ["O", 0.2045, 0.449, 0.5529], ["Be", 0.6219, 0.1265, 0.4837], ["O", 0.1421, 0.6579, 0.7999], ["Be", 0.8167, 0.9934, 0.7305], ["O", 0.3548, 0.0323, 0.7157], ["O", 0.9538, 0.8861, 0.6419], ["Be", 0.1986, 0.2062, 0.7855], ["O", 0.4679, 0.4723, 0.5467], ["O", 0.8214, 0.8479, 0.8043], ["Be", 0.0604, 0.2577, 0.9125], ["O", 0.3826, 0.0506, 0.6344], ["O", 0.0589, 0.7921, 0.5353], ["O", 0.0441, 0.3305, 0.5938], ["O", 0.2556, 0.1915, 0.4688], ["O", 0.6537, 0.5896, 0.7968], ["O", 0.519, 0.5345, 0.4701]]}, "definitions": "The barrier for holes is the channel's valence edge less the insulator's, and that for electrons is the insulator's conduction edge less the channel's. By our own rule, the glass's valence edge passes over one filled level for every 20 anions, which in oxides usually puts it 0.2 to 0.7 eV under the highest, and with nitrogen can put it further. Its conduction edge passes over up to as many empty levels that are spread over fewer than ten atoms.", "notes_on_the_results": {"why_null": "Most of this design's stacks have no gap, so charge can cross their interfaces and pin the line-up. The mean barriers are left null, as are those of each stack with no gap."}, "run_times": ["r²SCAN and HSE06 on the channel's crystal in our DFT code (8 atoms): 26 s on 16 vCPUs (Intel Xeon).", "melt, quench and vibrations of the glass with PET-MAD, 6 runs (142 atoms): 2,126 to 3,503 s each on 4 vCPUs (AMD EPYC, Intel Xeon).", "r²SCAN relaxation of the glass in our DFT code, 6 runs (142 atoms): 213 to 849 s each on 16 vCPUs (AMD EPYC).", "levels of the glass in our DFT code, once with HSE06 and twice with dielectric-dependent PBE0, 6 runs (142 atoms): 196 to 513 s each on 16 vCPUs (AMD EPYC).", "melt and quench of the insulator on the channel with PET-MAD, 10 runs (261 atoms): 742 to 6,594 s each on 16 vCPUs (AMD EPYC, Intel Xeon).", "r²SCAN relaxation of the stack in our DFT code, 10 runs (261 atoms): 170 to 420 s each on 16 vCPUs (AMD EPYC, Intel Xeon)."]}